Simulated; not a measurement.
{"formula": "Ga7AlO12", "space_group": "P-1", "property": "point defect", "of": {"defect": "F on O's site", "site": ["O", "2i", 0.4496, 0.2231, 0.4359]}, "method": {"name": "r²SCAN supercell at one k-point, searched from several starting structures in PBEsol, corrected for its size, and set against HSE06's band edges", "program": "VASP 6.6.1, with our DFT code for the band edges and the permittivity, and pydefect 0.10.1 for the correction", "known_error": "Twenty donors' levels were 0.15 eV from measured ones on average, but the seven deeper than 0.1 eV were 0.4 off and the worst 1.4; formation energies were 0.5 eV off for Schottky and Frenkel pairs, nearly all in halides, and a like calculation of neutral oxygen vacancies was 0.8 eV off."}, "notes": ["The remaining notes are on the crystal's structure and ground state.", "The gap in r²SCAN is typically 20 to 30% too narrow, by our tests."], "caution": "Some of these results are doubtful; see the notes after them.", "structure": {"cell": {"a": 7.48, "b": 7.593, "c": 8.363, "alpha": 72.73, "beta": 75.3, "gamma": 67.4}, "sites": [["Ga", "2i", 0.0273, 0.291, 0.2881], ["Ga", "2i", 0.0935, 0.0899, 0.7048], ["Ga", "2i", 0.1635, 0.6586, 0.0444], ["Ga", "2i", 0.2259, 0.4576, 0.4614], ["Ga", "2i", 0.2768, 0.0415, 0.0368], ["Ga", "2i", 0.3427, 0.8434, 0.4545], ["Ga", "2i", 0.4102, 0.4113, 0.7969], ["Al", "2i", 0.4709, 0.21, 0.2102], ["O", "2i", 0.0376, 0.3103, 0.5267], ["O", "2i", 0.0516, 0.276, 0.0557], ["O", "2i", 0.1235, 0.8831, 0.618], ["O", "2i", 0.1249, 0.8677, 0.1315], ["O", "2i", 0.197, 0.4721, 0.6954], ["O", "2i", 0.2207, 0.4358, 0.2195], ["O", "2i", 0.2924, 0.0622, 0.2753], ["O", "2i", 0.3099, 0.0189, 0.8047], ["O", "2i", 0.3752, 0.6338, 0.3697], ["O", "2i", 0.3802, 0.6229, 0.878], ["O", "2i", 0.4496, 0.2231, 0.4359], ["O", "2i", 0.4619, 0.1936, 0.9779]], "relaxed_in": "r²SCAN", "starting_structure": "an ordered model of a disordered alloy, made by putting other elements into a structure from the Materials Project or the Crystallography Open Database and relaxing it with the learned potential PET-OMat"}, "values": {"host_band_gap_eV": 4.38, "stable_charges": [1, 0], "transition_levels": [{"charges": "+1/0", "above_valence_band_eV": 4.34, "below_conduction_band_eV": 0.03, "kind": "shallow donor"}], "formation_energy_with_fermi_level_at_valence_band_top_eV": {"+1": -2.7, "0": 1.65, "-1": 6.8}, "formation_energy_with_fermi_level_in_mid_gap_eV": -0.51, "growth_for_these_energies": {"favours_the_defect": "most", "chemical_potentials_from_elements_at_0_K_eV": {"F": -4.08, "O": -3.36}, "in_equilibrium_with": ["solid Ga₂O₃ from the Materials Project", "solid AlF₃ from the Materials Project", "solid GaO from our own calculations"]}}, "ground_state": {"method": "r²SCAN", "program": "our DFT code", "energy_above_hull_meV_per_atom": 2, "magnetic_order": "none"}, "notes_on_the_results": {"notes": ["Charges from +1 to −1 were calculated, in a supercell of 120 atoms whose images lie 9.7 Å apart. There, at one mean-value k-point, away from Γ, VASP relaxed eleven defect structures with PBEsol, and then, with r²SCAN, the best at each charge that the defect held. A relaxation stops, often at its first step in the second functional, once it is predicted to gain under 4 meV more in the first or 8 meV in the second, and that gain is counted. One that runs out of steps may have up to 50 meV left. The size correction (after Kumagai and Oba) uses a static permittivity of 9.6 to 12.1 by axis. Of three sites it is on the one that is lowest at a charge of +1, by 0.02 and 0.27 eV in PBEsol. Its other charges were started only there, and on another site its levels may differ. Of the twelve sites that O has, only three were calculated.", "Aligned by the mean electrostatic potential, HSE06's valence-band top lies 0.85 eV below r²SCAN's, and its conduction-band bottom 0.31 eV above r²SCAN's, whose gap is 3.21 eV with the supercell's settings. Unless it is said below, a deep level stays put while those edges move, so its depth changes by that edge's shift.", "The level (+1/0) is shallow: no deeper state of its electron was found by a search that began in PBEsol, and a hydrogen-like model with a calculated band mass of 0.28 free-electron masses binds it by roughly 0.035 eV. No negative state was found to be stable in the gap (though the crossing (+1/−1) lies only 0.37 eV inside the conduction band).", "At a charge of +1, it has 2 Ga at 1.96 to 2.19 Å and 1 Al at 2.03 Å, where O had 2 Ga at 1.83 to 1.94 Å and 1 Al at 1.88 Å.", "At a charge of −1 it or the atoms near it can rearrange, but the best such structure that was found misses being stable by 0.78 eV where it comes nearest: it has 1 Al at 1.82 Å and 1 Ga at 2.10 Å, where O had 2 Ga at 1.83 to 1.94 Å and 1 Al at 1.88 Å (of which 1 Ga is now 2.56 Å away), and lies 0.9 Å off the site.", "These energies put the crystal 2 meV per atom above its competing phases of other formulas, which is within the functional's error, so it is taken as level with them, which narrows the chemical potentials' range or fixes them.", "At a charge of −1 the extra electrons spread widely from each of the search's usual starting structures that settled in PBEsol, whose conduction band lies too low. So four distorted starting structures were relaxed again at a k-point where that band lies 1.10 eV higher. The lowest structure that kept those electrons localised was relaxed in r²SCAN at the usual k-point, and kept them there too.", "F₂ and O₂ are taken as no richer than at 1000 K and 1 bar, and all else is at 0 K. With the Fermi level less than 2.70 eV above the valence-band top its energy is below zero, so it would form until it had pushed the Fermi level back.", "Only the nearest neighbours are listed, so longer bonds may be left out. HSE06 often makes so wide a gap too narrow, by a few tenths of an eV or, in the widest, by over 2 eV, so levels may lie further from one edge or both than is given, and one just inside the true gap may be missed. The edges' error also passes into the formation energies of charged states, and of those with a shallow or localised carrier."]}, "run_times": {"this_property": ["Our DFT code, r²SCAN single point (40 atoms, 3×3×3 k-mesh): 16 s on 4 vCPUs (AMD EPYC 9R45).", "Our DFT code, HSE06 single point with band energies (40 atoms, 18 k-points, bands at 1 k-point): 4.1 min on 16 vCPUs (AMD EPYC).", "Our DFT code, r²SCAN single point with band energies (40 atoms, 48 k-points, bands at 4 k-points): 19 s on 16 vCPUs (AMD EPYC).", "Our DFT code, r²SCAN DFPT Γ-point phonons, permittivity and Born charges with their ground state (40 atoms, 3×3×3 k-mesh, further k-points of its own for the field's response): 4.3 min on 16 vCPUs (AMD EPYC).", "pydefect, finite-size charge corrections, 11 runs: 2 to 3 s each on 4 vCPUs (AMD EPYC), summing to 24 s.", "Its runs, timed or not, include those on the perfect crystal, and any on an element, but not those behind its hull of competing phases."]}}